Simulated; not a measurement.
{"step": "Ir(CH2CHCHCH2)(Cp)* → Ir(Cp)* + CH2CHCHCH2*", "covered_by": "CO*, 9 in the cell, or 5.6 a nm²", "abbreviations": {"Cp": "cyclopentadienyl, C5H5"}, "face": "Ir(111)", "about": "Part of a network of reactions for the thermal atomic layer deposition of Ir on itself. The slab was cut from the crystal at rev-vdW-DF2's lattice (a = 3.859 Å), and is 11.1 Å thick, with its lowest 67% of atoms held. In rev-vdW-DF2's tests of this slab with Cl, CO and an adatom, a finer k-mesh than the energies' moved an energy of adsorption by up to 0.02 eV (1.0%), a wider cell (where the site was the same) by 0.05 eV (2.3%), and more held layers by 0.06 eV (2.9%), where the percentages are of those energies' mean size.", "method": "Plane-wave PAW DFT in our DFT code. rev-vdW-DF2 made the structures and vibrations, from starts that learned potentials proposed, and r²SCAN+rVV10, optB88-vdW and RPBE are single points on those structures. optB88-vdW is close kin to rev-vdW-DF2, so their agreement shows little. RPBE has no dispersion, so it binds large fragments too weakly, to the slab and to each other. A star marks what is adsorbed. Energies are electronic, with no zero-point energy unless they say so. PET-MAD ran with D3 dispersion. The slab is Ir150, with its lowest 100 atoms held, in a cell of 1.61 nm² by 32.5 Å, with a dipole correction. Its k-mesh is 2×2 shifted for structures and 3×3 shifted for energies, which are extrapolated from a Gaussian smearing of 0.2 eV. Each energy had a search for lower electronic states. rev-vdW-DF2's also tested for a magnet, and the other methods have spin only where it found one. In a bond or a structure the slab's atoms are marked (s) and the layer's (l), and z is from the slab's highest atom under the layer alone. Atoms count as bonded within 1.22 times the sum of their covalent radii plus 0.1 Å, and hollows of different stacking aren't told apart. Wavenumbers are with the slab held still, so by the reduced mass the stretch of a bond to one of its atoms is too low, by up to about half where that atom is much the lighter. The layer is held still too, so the stretch of a heavy atom's bond to one of its light atoms can be several times too low. The layer's copies are spectators, and whatever the equation names is added to them. Every structure has that same count, which stay whole on the slab but are arranged anew, and its energy is taken against the layer alone, as its own search arranged it, which needn't be the lowest way. What is added can squeeze the spectators into the rest of a small cell, which can cost more than on a wide face at this coverage. Only a metal atom that is added, bare or in a complex, may bond to spectators, and not if one of its ligands is their like. Any other bond to one counts as another species, and so as another step. Whether such a layer would form, or last at a process's temperature, isn't tested here. Each reactant and product is at its lowest found, in a cell of its own with the whole layer. But Ir(CH2CHCHCH2)(Cp)* was sought by landing the free molecule, so a lower form may lie behind a barrier. A path may pass through such a form, and the values still count from the given one.", "the_layer_alone_in_rev-vdW-DF2": {"copies_by_their_bonds": {"C to 1 Ir": 9}}, "search": "The learned potential PET-MAD began 64 scans, tried tops in 128 further arrangements of the spectators, and refined the lowest. DFT tried 2 of its lowest paths, and a lower one may exist. Moves between sites, of the spectators too, are taken to be faster than the step.", "known_errors": ["Against 15 barriers of small molecules on Ru, Rh, Ir and NiAl, derived from measurements (three are those of functionals that match molecular beams, one of them RPBE), the mean absolute error was 0.41 eV (46% of the mean size) in rev-vdW-DF2, 0.50 (55%) in r²SCAN+rVV10, 0.35 (39%) in optB88-vdW and 0.16 (18%) in RPBE. On average rev-vdW-DF2 put the 7 from the gas 0.56 eV (77%) too low, the 5 splittings on the surface 0.29 eV (31%) too low and the 3 recombinations 0.28 eV (22%) too high. In rev-vdW-DF2, 29 differences between them of over 0.2 eV (0.87 on average) were 58% off, and 86% had the right sign. So rev-vdW-DF2 missed our pass mark (0.2 eV and 25%, with differences under 50% off and 85% right in sign). RPBE met it. Trends between faces are barely tested. No measured case had a halogen, a precursor or a large ligand, or was on Mo or a silicide.", "In all 26 whole reactions that were checked against tabulated enthalpies (of metal halides, carbonyls and RuO₄), all four methods put the way from the gaseous precursor to the film too far uphill, by a mean 1.6 to 1.9 eV a molecule (47% to 57% of the mean size). Their spread doesn't show this error, and how it's shared among the steps is unknown.", "That check is of clean faces. Among spectators only two values were checked, water's binding among O on Ru and CO's barrier to burning among O on Rh (with 0.44 of a layer, against the measured 0.5), and the mean absolute error was 0.18 eV (20% of the mean size) in rev-vdW-DF2, 0.33 (37%) in r²SCAN+rVV10, 0.18 (21%) in optB88-vdW and 0.27 (30%) in RPBE. These are too few for a pass.", "A lower arrangement may exist. A fragment that is no step's reactant has seldom had such a start.", "Of 161 random states and tops on covered faces, a search twice as long from another seed found one lower by over 0.1 eV for 29 (18%), by 1.12 eV at most, and only a higher one for 25. It found one for 1 of the 2 that had none.", "In 14 random cases with no spin in the narrower cells, VASP's r²SCAN+rVV10 gave the saddles' heights over their two ends within 0.008 eV of this program's on average (1.0% of their mean size), and 0.04 eV at worst."], "outcome": "On the lowest proposed path DFT couldn't converge this step's saddle, so the barrier is only an estimate, which may be too high or too low. The top is no stationary point: DFT relaxed it with its reacting coordinates held where PET-MAD's path was highest, and with springs on any other bond within the adsorbate that was about to part. ", "in_rev-vdW-DF2": {"apart": {}, "at_the_top": {"bonds_to_the_slab_Å": {"Ir1–Ir(s)": [2.92], "C2–Ir(s)": [2.23], "C5–Ir(s)": [2.18], "C7–Ir(s)": [2.18], "C9–Ir(s)": [2.19]}, "own_bonds_Å": {"Ir1–C2": 2.34, "Ir1–H3": 1.8, "C2–H3": 1.2, "C2–C5": 1.47, "C5–C7": 1.43, "Ir1–C9": 2.39, "C7–C9": 1.47, "Ir1–H10": 1.79, "C9–H10": 1.19, "Ir1–C12": 2.2, "Ir1–C14": 2.17, "C12–C14": 1.44, "Ir1–C16": 2.21, "C14–C16": 1.45, "Ir1–C18": 2.2, "C16–C18": 1.43, "Ir1–C20": 2.21, "C12–C20": 1.44, "C18–C20": 1.44}, "bader_charge_e": 0.42, "bader_charges_e": {"Ir1": 0.45, "C2": -0.24, "C5": -0.05, "C7": -0.05, "C9": -0.22, "C12": -0.06, "C14": -0.09, "C16": -0.08, "C18": -0.07, "C20": -0.08}, "work_function_eV": {"the_layer_alone": 6.1, "with_it": 4.92}, "wavenumbers_cm-1": "35 46 59 81 101 114 165 219 234 271 323 344 368 373 382 444 488 519 550 554 695 795 803 806 822 827 831 864 870 884 898 912 918 940 982 995 1038 1044 1046 1096 1160 1198 1231 1242 1292 1327 1328 1348 1388 1393 1400 1408 1834 1912 3014 3034 3045 3055 3134 3145 3154 3185 3193", "to_the_nearest_spectators_Å": ["H13–O(l) 2.26", "H21–O(l) 2.34", "H8–C(l) 2.41"]}}, "notes": ["In rev-vdW-DF2 the minimum just before the top lies 1.08 eV below the lowest state that the reactant's own search found, so no energy or rate is taken from that state.", "The clean face's top is no saddle."], "run_times": ["a search for a fragment's layers with the learned potential PET-MAD (212 atoms): 5,103 s on 16 vCPUs (AMD EPYC).", "anneals by molecular dynamics, and relaxations with a learned potential, and not DFT (168 atoms): 141 s on one shared H100.", "relaxations with a learned potential, and not DFT (168 atoms): 1 s on one shared H100.", "rev-vdW-DF2 relaxation of a slab in our DFT code, 4 runs (168 atoms): 200 to 463 s each on 16 vCPUs (AMD EPYC, Intel Xeon).", "a run of our DFT code that needed more memory, 3 runs (168 to 189 atoms): 357 to 475 s each on 16 vCPUs (Intel Xeon).", "rev-vdW-DF2 single point on a slab in our DFT code, with a search for lower electronic states, 2 runs (168 atoms): 722 to 909 s each on 32 vCPUs (AMD EPYC, Intel Xeon).", "a search for a fragment's poses with the learned potential PET-MAD (171 atoms): 1,483 s on 16 vCPUs (Intel Xeon).", "a search for a step's saddles with the learned potential PET-MAD, 2 runs (171 to 189 atoms): 4,479 to 11,587 s each on 16 vCPUs (AMD EPYC, Intel Xeon).", "a search for a fragment's poses among spectators with the learned potential PET-MAD (189 atoms): 693 s on 16 vCPUs (Intel Xeon).", "rev-vdW-DF2 search for a saddle and its ends in our DFT code, with the learned potential PET-MAD choosing the steps (189 atoms): 19,154 s on 16 vCPUs (Intel Xeon).", "r²SCAN+rVV10 single point on a slab in our DFT code, with a search for lower electronic states, 2 runs (168 to 189 atoms): 895 to 3,004 s each on 16 vCPUs (AMD EPYC, Intel Xeon).", "optB88-vdW single point on a slab in our DFT code, with a search for lower electronic states, 2 runs (168 to 189 atoms): 353 to 887 s each on 16 vCPUs (Intel Xeon).", "RPBE single point on a slab in our DFT code, with a search for lower electronic states, 2 runs (168 to 189 atoms): 244 to 394 s each on 16 vCPUs (AMD EPYC, Intel Xeon).", "rev-vdW-DF2 single point on a slab in our DFT code, with a search for lower electronic states (168 atoms): 229 s on 16 vCPUs (Intel Xeon).", "a run of our DFT code that needed more memory (189 atoms): 1,076 s on 32 vCPUs (Intel Xeon).", "rev-vdW-DF2 single point on a slab in our DFT code, with a search for lower electronic states (189 atoms): 956 s on 60 vCPUs (AMD EPYC).", "rev-vdW-DF2 force constants of an adsorbate by finite differences in our DFT code, 4 runs (189 atoms): 2,662 to 6,595 s each on 16 vCPUs (Intel Xeon)."]}